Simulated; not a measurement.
{"formula": "KCd2Zn2As2P", "space_group": "R-3m", "property": "Bader charges", "method": {"name": "r²SCAN, with Bader's analysis of the density", "program": "our DFT code", "known_error": "In our tests on over 100 crystals, our DFT code's and VASP's mean charges of an element differed by 0.01 e in the median, and by about 0.3 e at most, in perchlorates, where our DFT code's match a calculation with all the electrons."}, "notes": ["A Bader charge is not an oxidation state: in a salt it's usually smaller, and in an alloy it also counts how the atoms share the space.", "Our own script averages the atoms' charges, and gives any maximum of the density on a bond between two like atoms of a non-metal or metalloid to those atoms."], "values": {"mean_charges_e": {"K": 0.78, "Cd": 0.64, "Zn": 0.51, "As": -0.99, "P": -1.08}, "mean_basin_volumes_Å3": {"K": 21.5, "Cd": 21.0, "Zn": 17.9, "As": 32.2, "P": 26.2}}, "structure": {"cell": {"a": 4.198, "c": 37.362}, "sites": [["K", "3a", 0, 0, 0], ["Cd", "6c", 0, 0, 0.1983], ["Zn", "6c", 0, 0, 0.4061], ["As", "6c", 0, 0, 0.2697], ["P", "3b", 0, 0, 0.5]], "relaxed_in": "r²SCAN", "starting_structure": "a calculated one from the Open Quantum Materials Database"}, "ground_state": {"method": "r²SCAN", "program": "our DFT code", "energy_above_hull_meV_per_atom": 25, "magnetic_order": "none"}, "notes_on_the_results": {"notes": ["The remaining notes are on the crystal's structure and ground state.", "At its size, the gap in r²SCAN is typically 20 to 40% too narrow, by our tests, and can be under half the real one."]}, "run_times": {"this_property": ["Our DFT code, r²SCAN single point with Bader charges (8 atoms, 196 k-points): 22 s on 4 vCPUs (Intel Xeon)."]}}